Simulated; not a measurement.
{"formula": "Bi2MoO6", "space_group": "Pbca", "property": "band gap", "method": {"name": "HSE06, without phonons or spin–orbit coupling, but for the values that name the coupling", "program": "dft", "known_error": "In our tests on 27 semiconductors to which it gave under 1 eV, HSE06 missed the measured gap by 0.2 eV on average."}, "notes": ["HSE06's band edges were sought on its k-mesh, at points where the ground state's bands lie at or near their edges, and where its own levels pointed to a narrower gap. So a place that symmetry doesn't fix is usually taken from those bands, and is only rough.", "The change that spin–orbit coupling makes to the gap is from HSE06 made self-consistent with it.", "In our tests on 16 gaps under 4 eV, HSE06 with the coupling was 0.2 eV narrower than measured on average, and it can be 1 eV narrower in an ionic crystal.", "Coordinates of k are in the reciprocal axes of the conventional cell.", "The remaining notes are on the crystal's structure and ground state.", "A real form can lie above another if it is made at high pressure or temperature. DFT can also misrank two forms, as r²SCAN puts rutile above anatase, and hcp Co above bcc."], "caution": "The crystal's structure or ground state is in some doubt; see the notes after the results.", "values": {"band_gap_eV": 0.99, "gap_type": "indirect", "valence_top_at": "near k = (0.33, 0, 0.33)", "conduction_bottom_at": "Γ", "least_direct_gap_eV": 1.18, "least_direct_gap_at": "Γ", "band_gap_with_spin_orbit_eV": 1.04, "least_direct_gap_with_spin_orbit_eV": 1.22}, "measured": ["Measured on Bi2MoO6 (Pca21): band gap 2.7 eV (direct, approximate).", "Measured on Bi2MoO6 (Pca21): band gap 2.7 eV (approximate value).", "Measured on Bi2MoO6 (orthorhombic Aurivillius (gamma), Pca21): band gap 2.48 eV (powder, UV-vis diffuse reflectance)."], "structure": {"cell": {"a": 5.352, "b": 16.7, "c": 5.354}, "sites": [["Bi", "8c", 0.033, 0.1725, 0.4792], ["Mo", "4a", 0, 0, 0], ["O", "8c", 0.0112, 0.61, 0.4302], ["O", "8c", 0.2143, 0.5166, 0.7861], ["O", "8c", 0.2284, 0.7502, 0.7439]], "relaxed_in": "r²SCAN", "starting_structure": "a calculated one from the Materials Project"}, "ground_state": {"method": "r²SCAN", "program": "dft", "energy_above_hull_meV_per_atom": 57, "band_gap_eV": 0.48, "band_gap_with_spin_orbit_eV": 0.5, "magnetic_order": "none"}, "notes_on_the_results": {"notes": ["The coupling changes the ground state's gap by at most a third, and on average narrows its direct gaps by under a third of the least one, so the bands are taken not to be inverted by it.", "The remaining notes are on the crystal's structure and ground state.", "The crystal lies 57 meV per atom above another structure of this formula, a measured one (COD 9011351) in space group Pca2_1.", "The ground state's band edges weren't searched for again with spin–orbit coupling, so its gap with that may be too wide."]}, "run_times": {"this_property": ["HSE06 single point with band energies, 2 runs (36 atoms): 50 s (30 k-points, bands at 8 k-points) and 80 s (36 k-points, bands at 6 k-points) on 32 vCPUs (AMD EPYC).", "HSE06 single point with band energies (36 atoms, 9 k-points, bands at 9 k-points): 33 s on 16 vCPUs (AMD EPYC).", "HSE06 single point (36 atoms, 36 k-points): 44 s on 32 vCPUs (AMD EPYC).", "HSE06+SOC single point with band energies (36 atoms, 30 k-points, bands at 2 k-points): 7.5 min on 32 vCPUs (AMD EPYC).", "Together these used 5.7 vCPU-hours."]}}